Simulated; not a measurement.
{"formula": "Ni6Pt", "space_group": "C2/m", "property": "electric field gradients and quadrupole couplings", "method": {"name": "r²SCAN", "program": "our DFT code", "known_error": "These runs use our DFT code's usual PAW data, as the ground state did."}, "notes": ["The gradients are for atoms at rest. Vzz is the tensor's principal value of largest size. A coupling is the size of eQVzz/h, for the isotope's tabulated quadrupole moment Q (Stone, IAEA, INDC(NDS)-0833, 2021). A site's number counts its element's sites in the structure's order.", "Spin–orbit coupling is left out, which can move the gradients at and beside Pt. In our tests it moved some heavy elements' by next to nothing, and Bi's in Bi₂Se₃ by over half.", "We haven't compared a gradient at Pt with measurement, so the known error doesn't cover it.", "The gradients are those of the magnetic state, whose order, uneven filling of the orbitals or slight distortion can give a site a gradient or an asymmetry that the structure's symmetry forbids. Where it makes a site's atoms differ, the largest is given. An NQR line leaves out the hyperfine field of that order, which would split it.", "The remaining notes are on the crystal's structure and ground state.", "r²SCAN can give a metal moments that are too large, or that the real one lacks, and can choose the wrong order."], "caution": "Some of these results are doubtful; see the notes after them.", "structure": {"cell": {"a": 10.814, "b": 2.571, "c": 6.142, "beta": 111.22}, "sites": [["Ni", "4i", 0.1457, 0, 0.4353], ["Ni", "4i", 0.2795, 0, 0.8517], ["Ni", "4i", 0.4271, 0, 0.2952], ["Pt", "2a", 0, 0, 0]], "relaxed_in": "r²SCAN", "starting_structure": "a calculated one from the Alexandria database"}, "values": {"sites": {"Ni1": {"Vzz_1e21_V_per_m2": -0.51, "asymmetry": 0.22, "isotope": "61Ni", "quadrupole_coupling_size_MHz": 1.99, "highest_NQR_line_MHz": 1.0}, "Ni2": {"Vzz_1e21_V_per_m2": -1.37, "asymmetry": 0.32, "isotope": "61Ni", "quadrupole_coupling_size_MHz": 5.36, "highest_NQR_line_MHz": 2.73}, "Ni3": {"Vzz_1e21_V_per_m2": 0.56, "asymmetry": 0.78, "isotope": "61Ni", "quadrupole_coupling_size_MHz": 2.2, "highest_NQR_line_MHz": 1.21}, "Pt": {"Vzz_1e21_V_per_m2": -10.0, "asymmetry": 0.36, "Vzz_axis": "along b (towards a neighbouring Pt)"}}}, "ground_state": {"method": "r²SCAN", "program": "our DFT code", "energy_above_hull_meV_per_atom": 31, "magnetic_order": "ferromagnetic"}, "notes_on_the_results": {"notes": ["By Löwdin's projections in our DFT code, Pt's d orbitals hold 9.04 electrons, and dxy + dx²−y² − (dxz + dyz)/2 − dz² is +0.06, with z along the axis of Vzz. These counts move charge from anions to cations, so they compare only between sites with like neighbours, and to about 0.03 electron. A positive imbalance makes Vzz more positive, but uneven p orbitals, which aren't counted, often outweigh it.", "The gradient at Pt is what is left of large parts that cancel.", "The gradient at Ni1, Ni2 and Ni3 is less sure than the known error says. In our repeats of gradients over 0.3 × 10²¹ V/m² that passed our other checks, our DFT code's and VASP's sizes differed by over a quarter at 17 of 48 sites of Ni, against 4% of the sites of most other elements.", "At Ni1, Ni2 and Ni3, a coarser mesh of k-points may change the gradient by up to a quarter, or by 0.04 × 10²¹ V/m² where it is small."]}, "run_times": {"this_property": ["Our DFT code, r²SCAN single point with electric field gradients (7 atoms, 5,082 k-points, spin-polarised): 5.3 min on 16 vCPUs (Intel Xeon).", "Our DFT code, r²SCAN single point with electric field gradients on a coarser k-mesh as a check (7 atoms, 2,400 k-points, spin-polarised): 2.0 min on 16 vCPUs (Intel Xeon).", "Our DFT code, r²SCAN single point (7 atoms, 1,120 k-points, spin-polarised): 3.1 min on 16 vCPUs (Intel Xeon).", "Together these used 2.8 vCPU-hours."]}}